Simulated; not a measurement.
{"formula": "Te3Se", "space_group": "Cmmm", "property": "Bader charges", "method": {"name": "r²SCAN+rVV10, with Bader's analysis of the density", "program": "our DFT code", "known_error": "In our tests on over 100 crystals, our DFT code's and VASP's mean charges of an element differed by 0.01 e in the median, and by about 0.3 e at most, in perchlorates, where our DFT code's match a calculation with all the electrons."}, "notes": ["A Bader charge is not an oxidation state: in a salt it's usually smaller, and in an alloy it also counts how the atoms share the space.", "Our own script averages the atoms' charges, and gives any maximum of the density on a bond between two like atoms of a non-metal or metalloid to those atoms.", "Electrons between the atoms, as in an electride, count as an atom's unless the density has a maximum there.", "The values leave out spin–orbit coupling."], "structure": {"cell": {"a": 6.132, "b": 8.737, "c": 4.372}, "sites": [["Te", "2a", 0, 0, 0], ["Te", "4j", 0, 0.2553, 0.5], ["Se", "2b", 0.5, 0, 0]], "relaxed_in": "r²SCAN+rVV10", "starting_structure": "a calculated one from the Alexandria database"}, "values": {"mean_charges_e": {"Te": 0.11, "Se": -0.33}, "mean_basin_volumes_Å3": {"Te": 30.2, "Se": 26.5}}, "ground_state": {"method": "r²SCAN+rVV10", "program": "our DFT code", "energy_above_hull_meV_per_atom": 107, "magnetic_order": "none"}, "run_times": {"this_property": ["Our DFT code, r²SCAN+rVV10 single point with Bader charges (4 atoms, 1,936 k-points): 10 s on 16 vCPUs (AMD EPYC)."]}}